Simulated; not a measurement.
{"formula": "Na2SrGeS4", "space_group": "R3c", "property": "the gap and the moments in a hybrid functional", "method": {"name": "a hybrid functional, starting from the crystal as relaxed in r²SCAN", "program": "dft", "settings": {"hybrid": "PBE0"}, "run_in": "PBE0", "as_run": ["The DFT code calculated the crystal as relaxed in r²SCAN, with no atom moved, in PBE0, which has 25% exact exchange at every range, with the rest of exchange and correlation from PBE."], "in_general": "Bands and any moments are made self-consistent in the hybrid from the ground state's magnetic order, with atoms held and without spin–orbit coupling. The less a crystal screens, the more exact exchange it needs. In our tests against 125 nonmagnetic solids' measured gaps, HSE06 was mostly nearer where PBE0 gave under 5 eV, which averaged 0.5 too wide. PBE0 was nearer above. Beyond 6.5 eV both fell short. The DFT code gives the levels and the moments, and our own scripts find the band edges among them."}, "notes": ["The DFT code calculated the crystal as relaxed in r²SCAN, with no atom moved, in PBE0, which has 25% exact exchange at every range, with the rest of exchange and correlation from PBE."], "values": {"band_gap_by_PBE0_in_eV": 4.53}, "structure": {"cell": {"a": 23.673, "c": 6.948}, "sites": [["Na", "18b", 0.0064, 0.4648, 0], ["Na", "18b", 0.0673, 0.358, 0.8134], ["Sr", "18b", 0.145, 0.0103, 0.2739], ["Ge", "18b", -0.0003, 0.191, 0.7778], ["S", "18b", 0.002, 0.2532, 0.5322], ["S", "18b", 0.0082, 0.1064, 0.6821], ["S", "18b", 0.0741, 0.2534, 0.9915], ["S", "18b", 0.1852, 0.4258, 0.6112]], "relaxed_in": "r²SCAN", "starting_structure": "a measured one from the Crystallography Open Database"}, "notes_on_the_results": {"notes": ["Band gap (PBE0): 4.53 eV, direct, at Γ. r²SCAN's own gap is 3.18 eV, and direct."]}, "run_times": {"this_calculation": ["PBE0 single point with band energies (48 atoms, 5 k-points, bands at 5 k-points): 79 s on 32 vCPUs (AMD EPYC)."]}}